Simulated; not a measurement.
{"formula": "Ni15O28", "space_group": "P1", "property": "surface energy and band edges", "of": {"face": "(1 1 -1)", "terminations": ["14 O, with 14 Ni at 0.96 Å beneath it as cut", "Ni, with 14 O at 1.43 Å beneath it as cut"]}, "method": {"name": "r²SCAN+U (U = 2.4 eV on Ni) on a slab", "program": "dft"}, "notes": ["The cut breaks 3.2 Ni–O (2.01 to 2.10 Å) bonds per nm², for the two new faces together.", "The slab's two sides differ, so its energy and stress are their means, and any pair of numbers is in the order of the terminations.", "With a U, the d or f electrons at a face may have several states, and no other was sought.", "The slab is bare and stoichiometric. A learned potential (PET-OMat) chose its cut.", "The remaining notes are on the crystal's structure and ground state.", "In our tests on oxides of divalent Mn or Ni, the gap in r²SCAN with a U was mostly too narrow, by up to 1.8 eV.", "r²SCAN+U can choose the wrong magnetic order, or give one to a crystal that really has none.", "With a U, an order of the d orbitals can distort a crystal far more than it really does."], "caution": "Some of these results are doubtful; see the notes after them.", "structure": {"cell": {"a": 7.458, "b": 8.086, "c": 8.522, "alpha": 105.38, "beta": 106.18, "gamma": 102.94}, "sites": [["Ni", "1a", 0, 0, 0], ["Ni", "1a", 0.0003, 0.4985, 0.9956], ["Ni", "1a", 0.0727, 0.2117, 0.7842], ["Ni", "1a", 0.1437, 0.9267, 0.5653], ["Ni", "1a", 0.2156, 0.6418, 0.3494], ["Ni", "1a", 0.2904, 0.3572, 0.1407], ["Ni", "1a", 0.36, 0.0708, 0.9261], ["Ni", "1a", 0.4275, 0.7851, 0.708], ["Ni", "1a", 0.5003, 0.499, 0.4965], ["Ni", "1a", 0.5713, 0.2114, 0.2852], ["Ni", "1a", 0.6359, 0.9236, 0.0694], ["Ni", "1a", 0.7083, 0.6395, 0.8531], ["Ni", "1a", 0.785, 0.3552, 0.6408], ["Ni", "1a", 0.8582, 0.0705, 0.4266], ["Ni", "1a", 0.9258, 0.782, 0.2097], ["O", "1a", 0.0276, 0.2513, 0.9939], ["O", "1a", 0.0473, 0.4348, 0.787], ["O", "1a", 0.0931, 0.9903, 0.7978], ["O", "1a", 0.118, 0.1553, 0.5767], ["O", "1a", 0.1704, 0.6997, 0.5578], ["O", "1a", 0.1908, 0.8606, 0.3392], ["O", "1a", 0.2399, 0.4142, 0.3464], ["O", "1a", 0.2654, 0.5781, 0.1434], ["O", "1a", 0.3051, 0.1264, 0.1322], ["O", "1a", 0.3367, 0.297, 0.9312], ["O", "1a", 0.377, 0.8425, 0.9175], ["O", "1a", 0.4068, 0.0126, 0.7204], ["O", "1a", 0.4476, 0.5567, 0.7012], ["O", "1a", 0.4788, 0.7261, 0.5025], ["O", "1a", 0.5222, 0.2722, 0.4912], ["O", "1a", 0.5518, 0.4394, 0.2904], ["O", "1a", 0.5929, 0.9848, 0.278], ["O", "1a", 0.6212, 0.1519, 0.0767], ["O", "1a", 0.658, 0.6967, 0.0608], ["O", "1a", 0.6949, 0.8712, 0.8661], ["O", "1a", 0.7349, 0.417, 0.8468], ["O", "1a", 0.762, 0.5819, 0.6475], ["O", "1a", 0.809, 0.1267, 0.6327], ["O", "1a", 0.8315, 0.2958, 0.4316], ["O", "1a", 0.8802, 0.8426, 0.4165], ["O", "1a", 0.9023, 0.0089, 0.2106], ["O", "1a", 0.9524, 0.5605, 0.2041], ["O", "1a", 0.9691, 0.747, 0.0007]], "relaxed_in": "r²SCAN+U (U = 2.4 eV on Ni)", "starting_structure": "a guess, made by putting other elements into another crystal's structure, and relaxing or resizing it with learned potentials", "slab": {"atoms": 215, "thickness_A": 23.9, "surface_cell": {"a": 9.63, "b": 10.07, "gamma": 103.8}}}, "values": {"mean_surface_energy_J_per_m2": null, "ionisation_energy_eV": null, "electron_affinity_eV": null}, "ground_state": {"method": "r²SCAN+U", "program": "dft", "energy_above_hull_meV_per_atom": 140, "magnetic_order": "ferrimagnetic", "kind_of_order_is_decided_in_this_method": false}, "notes_on_the_results": {"notes": ["Those differ slightly, which adds to the error of any difference between the runs, and can by itself fail a check.", "As cut, the slab has an electric field inside, from a polar cut or from charge that passes between its sides, and it wasn't relaxed. Another termination of this face needn't have one. Such a field tilts a slab's levels, and makes its energy depend on its thickness. So its figures are unreliable, and none is given as a value.", "The remaining notes are on the crystal's structure and ground state.", "The crystal's relaxation began in space group P-1 with 43 atoms in the primitive cell, and didn't keep that symmetry.", "The magnetic order is undecided, since the lowest states are too close to rank with confidence.", "Against the structure on which the magnetic orders were first compared, the lowest one's relaxation strains the crystal by up to 1.1% and shifts atoms by up to 0.12 Å."], "on_the_method": {"known_error": "None applies, since it gives no value."}}, "run_times": {"this_property": ["The learned potential PET-OMat, first guess at the structure, which DFT may not use (43 atoms): 15 s on 4 vCPUs (Intel Xeon).", "The learned potential PET-OMat, screening and relaxations of candidate slabs, 2 runs: 5.7 min (at most 96 atoms, 6 faces) and 6.4 min (at most 196 atoms, 8 faces) on 16 vCPUs (AMD EPYC).", "r²SCAN+U single point, 3 runs (spin-polarised): from 77 s (43 atoms, 72 k-points) to 40 min (215 atoms, 9 k-points, cell with vacuum) on 16 vCPUs (AMD EPYC), summing to 50 min.", "r²SCAN+U single point (215 atoms, 36 k-points, spin-polarised, cell with vacuum): 87 min on 32 vCPUs (Intel Xeon).", "r²SCAN+U single point (215 atoms, 9 k-points, spin-polarised, cell with vacuum): 3.7 h on 32 vCPUs (Intel Xeon).", "r²SCAN+U single point with band energies, 2 runs (43 atoms, bands at 1 k-point, spin-polarised): 29 s (18 k-points) and 85 s (48 k-points) on 16 vCPUs (AMD EPYC).", "HSE06 single point with band energies (43 atoms, 18 k-points, bands at 7 k-points, spin-polarised): 3.1 min on 32 vCPUs (AMD EPYC).", "Together these used 182 vCPU-hours.", "These runs were for 2 cuts of its faces together."]}}